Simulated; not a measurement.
{"formula": "GaAsO4", "space_group": "C222_1", "property": "spin–orbit splittings at the band edges", "method": {"name": "r²SCAN with spin–orbit coupling", "program": "dft", "known_error": "In our tests on 11 semiconductors with no atom heavier than tellurium, r²SCAN's split-off energies were typically 5% under the measured ones (in Carrier and Wei, arXiv:cond-mat/0403409), while its gaps are usually too narrow, and its spin splittings have had only one test against measurement (Sakano et al., arXiv:1205.3005)."}, "notes": ["The bands, and so the gap, were made self-consistent with spin–orbit coupling, with no atom moved.", "The remaining notes are on the crystal's structure and ground state.", "A real form can lie above another if it is made at high pressure or temperature. DFT can also misrank two forms, as r²SCAN puts rutile above anatase, and hcp Co above bcc.", "The gap in r²SCAN is typically 20 to 30% too narrow, by our tests."], "caution": "The crystal's structure or ground state is in some doubt; see the notes after the results.", "structure": {"cell": {"a": 7.048, "b": 7.068, "c": 7.139}, "sites": [["Ga", "4a", 0.1752, 0, 0], ["As", "4b", 0, 0.3293, 0.25], ["O", "8c", 0.0216, 0.2027, 0.0514], ["O", "8c", 0.1921, 0.4672, 0.282]], "relaxed_in": "r²SCAN", "starting_structure": "a calculated one from the Materials Project"}, "values": {"r²SCAN_gap_without_the_coupling_eV": 4.16, "r²SCAN_gap_with_the_coupling_eV": 4.16, "valence_top_at": "Γ", "conduction_bottom_at": "Γ", "valence_spin_splitting_meV": 0, "valence_spin_splitting_coefficient_α_eV_Å": "under 0.05", "conduction_spin_splitting_meV": 0, "conduction_spin_splitting_coefficient_α_eV_Å": "under 0.05"}, "ground_state": {"method": "r²SCAN", "program": "dft", "energy_above_hull_meV_per_atom": 13, "magnetic_order": "none"}, "notes_on_the_results": {"notes": ["Without the coupling, neither edge is a threefold level that lies clear of the other bands, so no split-off energy is given.", "Spins at the valence edge: the band's two branches lie within 1 meV of each other. Near Γ they have no splitting that is linear in k, or one with a coefficient under 0.05 eV Å.", "Spins at the conduction edge: the band's two branches lie within 1 meV of each other. Near Γ they have no splitting that is linear in k, or one with a coefficient under 0.05 eV Å.", "The remaining notes are on the crystal's structure and ground state.", "The crystal lies 13 meV per atom above another structure of this formula, a measured one (COD 1518033) in space group P3_121."]}, "run_times": {"this_property": ["r²SCAN+SOC single point with band energies (12 atoms, 72 k-points, with a search for the band edges): 1.7 min on 16 vCPUs (Intel Xeon)."]}}